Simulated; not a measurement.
{"fragment": "CH2C(C)O", "formula": "C3H2O", "face": "η₂-CuAl(001)", "about": "Part of a network of reactions for the thermal atomic layer deposition of CuAl on itself. The slab was cut from the crystal at rev-vdW-DF2's lattice (a = 12.064, b = 4.085, c = 6.914 Å), and is 11.3 Å thick, with its lowest 70% of atoms held and Al and Cu outermost. That cell is monoclinic, with β = 124.9°. In rev-vdW-DF2 it had the lowest surface energy of 43 endings of 6 low-index faces that aren't polar, each in its smallest cell, at chemical potentials midway between those of the film's equilibria with its two neighbouring solids. In rev-vdW-DF2's tests of this slab with Cl, CO and an adatom, a finer k-mesh than the energies' moved an energy of adsorption by up to 0.02 eV (1.6%), a wider cell (where the site was the same) by 0.01 eV (1.1%), and more held layers by 0.05 eV (3.6%), where the percentages are of those energies' mean size. The film is taken to be this form of the crystal, though it may grow in another, or be amorphous.", "method": "Plane-wave PAW DFT. rev-vdW-DF2 made the structures and vibrations, from starts that learned potentials proposed, and r²SCAN+rVV10, optB88-vdW and RPBE are single points on those structures. optB88-vdW is close kin to rev-vdW-DF2, so their agreement shows little, and RPBE has no dispersion, so it binds large fragments too weakly. A star marks what is adsorbed. Each fragment is alone in its cell on a clean face, where a film that grows is crowded and rough. Energies are electronic, with no zero-point energy unless they say so. The slab is Al60Cu55, with its lowest 80 atoms held, in a cell of 1.23 nm² by 27.5 Å, with a dipole correction. Its k-mesh is 2×2 shifted for structures and 3×3 shifted for energies, which are extrapolated from a Gaussian smearing of 0.2 eV. Each energy had a search for lower electronic states. rev-vdW-DF2's also tested for a magnet, and the other methods have spin only where it found one. Free molecules and solids were relaxed in rev-vdW-DF2 too, in cells and meshes of their own, and each method has one cutoff for them and the slab. Atoms count as bonded within 1.22 times the sum of their covalent radii plus 0.1 Å, and hollows of different stacking aren't told apart. Wavenumbers are with the slab held still, so by the reduced mass the stretch of a bond to one of its atoms is too low, by up to about half where that atom is much the lighter.", "search": "The learned potential PET-MAD relaxed 112 starts, which were made by docking it at random sites. It then tried 64 changes to the lowest. Another learned potential relaxed 144 more starts. DFT relaxed 2 of the proposed structures.", "known_errors": ["Against 9 binding energies of H, O and small molecules on Ru, Rh and Ir, derived from measurements, the mean absolute error was 0.33 eV (29% of the mean size) in rev-vdW-DF2, 0.49 (43%) in r²SCAN+rVV10, 0.33 (29%) in optB88-vdW and 0.29 (25%) in RPBE. In rev-vdW-DF2, all of them were too strong. RPBE's error is mostly that of NH₃ and two alkanes, which it binds too weakly or not at all. In rev-vdW-DF2, 7 differences between them of over 0.2 eV (0.61 on average) were 25% off, and 100% had the right sign. So rev-vdW-DF2 missed our pass mark (0.2 eV and 25%, with differences under 50% off and 85% right in sign). Trends between faces are barely tested. No measured case had a halogen, a precursor or a large ligand, or was on Mo or a compound.", "A random 75 early fragments were searched again, about three times as hard and from another seed. In rev-vdW-DF2 that found a state over 0.1 eV lower (3% of a mean formation energy) in 6 of them, by at most 0.8 eV. The larger ones among them had had about 50 to 65 starts on PET-MAD, where later ones have 112."], "first_starts_that_became_something_else_on_PET-MAD": {"cyclo[C(O)CCH2]*": 4, "CH2CCO*": 4, "CH2CC* + O*": 2}, "formation_energy_eV": {"reaction": "3 CH4(g) + H2O(g) → CH2C(C)O* + 6 H2(g)", "rev-vdW-DF2": 2.91, "r²SCAN+rVV10": 3.36, "optB88-vdW": 2.71, "RPBE": 4.12, "range": "1.41 eV, 43% of their mean size (0.65 eV without RPBE)", "signs": "agree"}, "in_rev-vdW-DF2": {"bonded": "C to 2 Al and 2 Cu; C to 1 Al (×2); O to 1 Al", "bonds_to_the_slab_Å": {"C1–Al(s)": [1.93, 2.54], "C1–Cu(s)": [1.96, 2.19], "C2–Al(s)": [2.46], "C3–Al(s)": [2.09], "O6–Al(s)": [1.81]}, "own_bonds_Å": {"C1–C2": 1.42, "C2–C3": 1.44, "C3–H4": 1.09, "C3–H5": 1.09, "C2–O6": 1.34}, "bader_charge_e": -2.39, "bader_charges_e": {"C1": -1.2, "C2": 0.57, "C3": -0.51, "H4": 0.02, "H5": 0.04, "O6": -1.31}, "work_function_eV": {"clean": 4.09, "with_it": 4.35}, "d_band_centre_of_the_bonded_atoms_when_clean_eV": -3.59, "largest_move_of_a_slab_atom_Å": 0.43, "poses_and_their_eV_above_it_on_the_structures_mesh": [["C to 2 Al and 2 Cu; C to 1 Al (×2); O to 1 Al", 0.0], ["C to 2 Al and 2 Cu; C to 1 Al (×2); O to 1 Al", 0.19]], "structure_Å": "C1 0.00 0.00 0.89; C2 1.12 0.36 1.69; C3 1.33 1.70 2.16; H4 0.43 2.26 2.45; H5 2.18 1.83 2.85; O6 2.15 -0.49 1.78; Cu(s) 0.60 0.33 -1.19; Cu(s) -0.50 -1.67 0.00; Al(s) -1.64 0.77 0.24; Al(s) 2.00 -1.44 0.25; Al(s) 1.77 2.37 0.23"}, "run_times": ["a search for a fragment's poses with the learned potential PET-MAD (121 atoms): 613 s on 16 vCPUs (AMD EPYC).", "relaxations with a learned potential, and not DFT (121 atoms): 22 s on one shared H100.", "rev-vdW-DF2 relaxation of a slab, 3 runs (115 to 121 atoms): 104 to 134 s each on 16 vCPUs (AMD EPYC, Intel Xeon).", "rev-vdW-DF2 single point on a slab, with a search for lower electronic states, 3 runs (115 to 121 atoms): 61 to 938 s each on 16 vCPUs (Intel Xeon).", "r²SCAN+rVV10 single point on a slab, with a search for lower electronic states, 2 runs (115 to 121 atoms): 171 to 1,055 s each on 16 vCPUs (AMD EPYC, Intel Xeon).", "optB88-vdW single point on a slab, with a search for lower electronic states, 2 runs (115 to 121 atoms): 193 to 266 s each on 16 vCPUs (Intel Xeon).", "RPBE single point on a slab, with a search for lower electronic states, 2 runs (115 to 121 atoms): 43 to 102 s each on 16 vCPUs (AMD EPYC, Intel Xeon).", "rev-vdW-DF2 force constants of an adsorbate by finite differences in the DFT code (121 atoms): 1,654 s on 16 vCPUs (Intel Xeon)."]}